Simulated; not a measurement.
{"formula": "BaSr4Te5", "space_group": "I4/mmm", "property": "shifts of the vibrations at Γ with pressure", "method": {"name": "harmonic modes at Γ, from force constants by displacements in r²SCAN+rVV10, in cells with 2% less and more volume, with the shape and atoms relaxed", "program": "The DFT code, with our own scripts for the modes and their slopes", "known_error": "In our tests on 14 insulators without moments, half of 62 measured slopes, all under 10 cm⁻¹ per GPa, were met within 0.4, and nine in ten within 1.1."}, "notes": ["A Grüneisen parameter is −d ln ν/d ln V, and a slope is that times the frequency over the bulk modulus, both at zero pressure and 0 K.", "Under 50 cm⁻¹ neither a Grüneisen parameter nor a slope counts as a value, since a small error in the forces can change them much.", "In our tests, two codes' Grüneisen parameters differed by up to 0.15 for lines above 170 cm⁻¹, and mostly by up to 0.4 for those from 90 to 150, and none under 90 was compared. For a line near 90 cm⁻¹ that pressure softens fast, they were −5.9 and −4.4.", "Polar modes are taken at their transverse frequencies.", "The values leave out spin–orbit coupling.", "The remaining notes are on the crystal's structure and ground state.", "The gap in r²SCAN+rVV10 is typically 20 to 30% too narrow, by our tests.", "With spin–orbit coupling a gap in r²SCAN+rVV10 is usually too narrow, so it needn't be nearer the real one than the gap without."], "structure": {"cell": {"a": 4.773, "c": 33.679}, "sites": [["Ba", "2a", 0, 0, 0], ["Sr", "4e", 0, 0, 0.201], ["Sr", "4e", 0, 0, 0.3986], ["Te", "2b", 0, 0, 0.5], ["Te", "4e", 0, 0, 0.1026], ["Te", "4e", 0, 0, 0.2997]], "relaxed_in": "r²SCAN+rVV10", "starting_structure": "a calculated one from the Alexandria database"}, "values": {"highest_mode_slope_cm-1_per_GPa": 4.3, "highest_mode_gruneisen_parameter": 1.1, "least_gruneisen_parameter_of_modes_from_50_cm-1": 0.2, "modes": [{"frequency_cm-1": 30, "symmetry": "Eu", "allowed_in": "infrared", "gruneisen_parameter": null, "slope_cm-1_per_GPa": null, "kinetic_energy_and_motion": "Te 53%, Ba 27%, Sr 20%"}, {"frequency_cm-1": 31, "symmetry": "Eg", "allowed_in": "Raman", "gruneisen_parameter": null, "slope_cm-1_per_GPa": null, "kinetic_energy_and_motion": "Te 61%, Sr 39%"}, {"frequency_cm-1": 45, "symmetry": "Eu", "allowed_in": "infrared", "gruneisen_parameter": null, "slope_cm-1_per_GPa": null, "kinetic_energy_and_motion": "Te 58%, Sr 29%"}, {"frequency_cm-1": 48, "symmetry": "Eg", "allowed_in": "Raman", "gruneisen_parameter": null, "slope_cm-1_per_GPa": null, "kinetic_energy_and_motion": "Te 60%, Sr 40%"}, {"frequency_cm-1": 73, "symmetry": "A2u", "allowed_in": "infrared", "gruneisen_parameter": 2.1, "slope_cm-1_per_GPa": 4.4, "kinetic_energy_and_motion": "Te 66%, Sr 18%, Ba 16%"}, {"frequency_cm-1": 77, "symmetry": "A1g", "allowed_in": "Raman", "gruneisen_parameter": 2.1, "slope_cm-1_per_GPa": 4.6, "kinetic_energy_and_motion": "Te 60%, Sr 40%"}, {"frequency_cm-1": 80, "symmetry": "A2u", "allowed_in": "infrared", "gruneisen_parameter": 0.2, "slope_cm-1_per_GPa": 0.5, "kinetic_energy_and_motion": "Te 60%, Ba 32%"}, {"frequency_cm-1": 88, "symmetry": "A1g", "allowed_in": "Raman", "gruneisen_parameter": 0.3, "slope_cm-1_per_GPa": 0.9, "kinetic_energy_and_motion": "Te 66%, Sr 34%"}, {"frequency_cm-1": 112, "symmetry": "Eu", "allowed_in": "infrared", "gruneisen_parameter": 2.2, "slope_cm-1_per_GPa": 7.0, "kinetic_energy_and_motion": "Sr 60%, Te 40%; stretches Sr–Te"}, {"frequency_cm-1": 112, "symmetry": "A2u", "allowed_in": "infrared", "gruneisen_parameter": 2.2, "slope_cm-1_per_GPa": 6.9, "kinetic_energy_and_motion": "Sr 74%, Te 26%; stretches Sr–Te"}, {"frequency_cm-1": 113, "symmetry": "Eg", "allowed_in": "Raman", "gruneisen_parameter": 2.3, "slope_cm-1_per_GPa": 7.2, "kinetic_energy_and_motion": "Sr 61%, Te 39%; stretches Sr–Te"}, {"frequency_cm-1": 114, "symmetry": "Eu", "allowed_in": "infrared", "gruneisen_parameter": 2.3, "slope_cm-1_per_GPa": 7.4, "kinetic_energy_and_motion": "Sr 60%, Te 40%; stretches Sr–Te"}, {"frequency_cm-1": 115, "symmetry": "Eg", "allowed_in": "Raman", "gruneisen_parameter": 2.3, "slope_cm-1_per_GPa": 7.6, "kinetic_energy_and_motion": "Sr 60%, Te 40%; stretches Sr–Te"}, {"frequency_cm-1": 117, "symmetry": "A2u", "allowed_in": "infrared", "gruneisen_parameter": 2.0, "slope_cm-1_per_GPa": 6.7, "kinetic_energy_and_motion": "Te 57%, Ba 33%; stretches Ba–Te"}, {"frequency_cm-1": 126, "symmetry": "A1g", "allowed_in": "Raman", "gruneisen_parameter": 2.2, "slope_cm-1_per_GPa": 7.7, "kinetic_energy_and_motion": "Sr 64%, Te 36%; stretches Sr–Te"}, {"frequency_cm-1": 128, "symmetry": "Eu", "allowed_in": "infrared", "gruneisen_parameter": 1.8, "slope_cm-1_per_GPa": 6.5, "kinetic_energy_and_motion": "Te 52%, Ba 47%; stretches Ba–Te"}, {"frequency_cm-1": 140, "symmetry": "A2u", "allowed_in": "infrared", "gruneisen_parameter": 1.2, "slope_cm-1_per_GPa": 4.6, "kinetic_energy_and_motion": "Sr 60%, Te 35%; stretches Sr–Te"}, {"frequency_cm-1": 144, "symmetry": "A1g", "allowed_in": "Raman", "gruneisen_parameter": 1.1, "slope_cm-1_per_GPa": 4.3, "kinetic_energy_and_motion": "Sr 62%, Te 38%; stretches Sr–Te"}], "bulk_modulus_GPa": 36, "percent_change_of_axes_for_1_percent_of_volume": {"a": 0.33, "c": 0.33}}, "ground_state": {"method": "r²SCAN+rVV10", "program": "dft", "energy_above_hull_meV_per_atom": 13, "magnetic_order": "none"}, "notes_on_the_results": {"notes": ["A separate calculation of its harmonic spectrum, by frozen waves, found no imaginary mode at its own wavevectors."]}, "run_times": {"this_property": ["r²SCAN+rVV10 relaxation in a fixed cell, 5 runs (10 atoms, 128 k-points): from 9 s (1 step) to 19 s (2 steps) on 16 vCPUs (AMD EPYC), summing to 68 s.", "r²SCAN+rVV10 finite-difference Γ-point phonons with their ground state, 3 runs (10 atoms, 49 k-points): 56 to 81 s each on 16 vCPUs (Intel Xeon), summing to 3.4 min.", "Together these used 73 vCPU-minutes."]}}